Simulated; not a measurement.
{"formula": "BaSr3Pt2", "space_group": "C2/m", "property": "electric field gradients and quadrupole couplings", "method": {"name": "r²SCAN+rVV10", "program": "dft", "known_error": "These runs use's own PAW data, which differ from the ground state's."}, "notes": ["The gradients are for atoms at rest. Vzz is the tensor's principal value of largest size. A coupling is the size of eQVzz/h, for the isotope's tabulated quadrupole moment Q (Stone, IAEA, INDC(NDS)-0833, 2021). A site's number counts its element's sites in the structure's order.", "Spin–orbit coupling is left out, which can move the gradients at and beside Pt. In our tests it moved some heavy elements' by next to nothing, and Bi's in Bi₂Se₃ by over half."], "caution": "Some of these results are doubtful; see the notes after them.", "structure": {"cell": {"a": 18.937, "b": 4.425, "c": 14.166, "beta": 127.21}, "sites": [["Ba", "4i", 0.0633, 0, 0.195], ["Sr", "4i", 0.1887, 0, 0.5554], ["Sr", "4i", 0.307, 0, 0.9452], ["Sr", "4i", 0.4385, 0, 0.3048], ["Pt", "4i", 0.1237, 0, 0.8745], ["Pt", "4i", 0.3739, 0, 0.6206]], "relaxed_in": "r²SCAN+rVV10", "starting_structure": "a calculated one from the Alexandria database"}, "values": {"sites": {"Ba": {"Vzz_1e21_V_per_m2": 1.53, "asymmetry": 0.73, "isotope": "137Ba", "quadrupole_coupling_size_MHz": 8.72, "highest_NQR_line_MHz": 4.73}, "Sr1": {"Vzz_1e21_V_per_m2": 0.82, "asymmetry": 0.08, "isotope": "87Sr", "quadrupole_coupling_size_MHz": 6.03, "highest_NQR_line_MHz": 1.0}, "Sr2": {"Vzz_1e21_V_per_m2": 1.37, "asymmetry": 0.03, "isotope": "87Sr", "quadrupole_coupling_size_MHz": 10.1, "highest_NQR_line_MHz": 1.69}, "Sr3": {"Vzz_1e21_V_per_m2": 1.19, "asymmetry": 0.12, "isotope": "87Sr", "quadrupole_coupling_size_MHz": 8.79, "highest_NQR_line_MHz": 1.46}, "Pt1": {"Vzz_1e21_V_per_m2": 6.04, "asymmetry": 0.32, "Vzz_axis": "along its bonds to Ba and Sr"}, "Pt2": {"Vzz_1e21_V_per_m2": -5.7, "asymmetry": 0.49, "Vzz_axis": "towards a neighbouring Sr"}}}, "ground_state": {"method": "r²SCAN+rVV10", "program": "dft", "energy_above_hull_meV_per_atom": 44, "magnetic_order": "none"}, "notes_on_the_results": {"notes": ["By Löwdin's projections in the DFT code, Pt1's d orbitals hold 9.24 electrons, and dxy + dx²−y² − (dxz + dyz)/2 − dz² is +0.02, with z along the axis of Vzz; Pt2's d orbitals hold 9.23 electrons, and dxy + dx²−y² − (dxz + dyz)/2 − dz² is −0.02, with z along the axis of Vzz. These counts move charge from anions to cations, so they compare only between sites with like neighbours, and to about 0.03 electron. A positive imbalance makes Vzz more positive, but uneven p orbitals, which aren't counted, often outweigh it.", "The gradient at Pt1 and Pt2 is what is left of large parts that cancel.", "At Ba, Sr1, Sr2 and Sr3, a coarser mesh of k-points may change the gradient by up to a quarter, or by 0.04 × 10²¹ V/m² where it is small.", "We haven't compared a gradient at Pt1 and Pt2 with measurement, so the known error doesn't cover it."]}, "run_times": {"this_property": ["r²SCAN+rVV10 single point with electric field gradients (12 atoms, 450 k-points): 38 s on 16 vCPUs (Intel Xeon).", "r²SCAN+rVV10 single point with electric field gradients on a coarser k-mesh as a check (12 atoms, 216 k-points): 80 s on 4 vCPUs (Intel Xeon).", "r²SCAN+rVV10 single point (12 atoms, 216 k-points): 36 s on 16 vCPUs (AMD EPYC).", "Together these used 25 vCPU-minutes."]}}